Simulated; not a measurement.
{"formula": "Np3Se4", "space_group": "I-43d", "property": "optical response and colour of a metal", "method": {"name": "r²SCAN", "program": "dft", "known_error": "In our tests on 21 metals, its reflectance near 633 nm missed the measured one by 4 percentage points in the median, but by 19 to 28 in copper, TiN and AuAl₂, and in an earlier test by 38 in VN."}, "notes": ["The spectrum is that of independent particles, without local fields or spin–orbit coupling. The free electrons' damping isn't calculated, but taken as 0.1 eV. The transitions between bands are smeared by 0.1 eV, and their lifetimes, which would smooth peaks and dips, are left out.", "A reflectance is a flat surface's at normal incidence, and the colour is that of its mirror reflection in daylight. They and ε are means over polarisations. The film is free-standing and has that mean ε, and the sunlight is AM1.5G. The sphere is far smaller than the wavelength, and a value for a range is a mean over photon energy. The dip is the lowest clear local minimum from 390 to 750 nm, and its place is only rough.", "The lowest plasmon is taken as the first energy at which ε₁ rises through zero with an ε₂ under 2, or under 5 if that zero is sharp. The strongest peak of energy loss can lie far higher. Over 8 eV ε₁ often grazes zero, so the plasmon can be many eV wide, and another zero could have counted. Its energy hasn't been tested against measurement.", "The remaining notes are on the crystal's structure and ground state.", "A partly filled 5f shell has several states in r²SCAN, and a calculation can end in one that is up to 0.1 eV per atom above the lowest, with another gap and another ranking of the magnetic orders. In our tests, r²SCAN's volumes for metals with moments on uranium, plutonium or americium ran from 6% too small to 15% too large.", "The ground state's moments on neptunium are the spins alone, without the orbital moments that spin–orbit coupling brings. The real moments on neptunium, and their order, may be quite different, and in many such metals they vanish.", "DFT can miss strong correlation in the 5f bands of neptunium, so the real states at the Fermi level may be quite different.", "r²SCAN can give a metal moments that are too large, or that the real one lacks, and can choose the wrong order."], "caution": "Some of these results are doubtful; see the notes after them.", "structure": {"cell": {"a": 8.887}, "sites": [["Np", "12a", 0.375, 0, 0.25], ["Se", "16c", 0.0747, 0.0747, 0.0747]], "relaxed_in": "r²SCAN", "starting_structure": "a measured one from the Crystallography Open Database"}, "values": {"unscreened_plasma_energy_of_free_electrons_eV": 1.08, "polarisation_of_plasmon_and_onset": "in the direction in which the crystal conducts best", "lowest_plasmon_eV": 16.48, "interband_onset_eV": null, "reflectance_percent": {"450 nm": 25, "550 nm": 26, "633 nm": 29, "650 nm": 30}, "permittivity_at_633_nm": {"ε1": 6.5, "ε2": 6.4}, "dip_in_reflectance": {"wavelength_nm": 490, "reflectance_percent": 24}, "interband_ε2": {"0.5 eV": 15, "0.75 eV": 8.8, "1 eV": 5.9, "1.25 eV": 6.9, "1.5 eV": 6.8, "2 eV": 6.1, "3 eV": 4.0, "5 eV": 11}, "colour_CIELAB": {"L*": 58, "a*": 3, "b*": 1, "C*": 3}, "sunlight_absorbed_by_an_opaque_piece_percent": 70, "daylight_through_a_10_nm_film_percent": 57, "width_of_hyperbolic_range_eV": null, "absorption_of_a_small_sphere_in_water_um2_per_um3": {"400 to 700 nm": 8.5, "700 to 1350 nm": 5.4}, "mean_interband_ε2_from_800_to_2500_nm": 7.9}, "ground_state": {"method": "r²SCAN", "program": "dft", "energy_above_hull_meV_per_atom": 16, "magnetic_order": "ferromagnetic", "kind_of_order_is_decided_in_this_method": false}, "notes_on_the_results": {"notes": ["The free electrons' plasma energy is 1.08 eV (1.1 at 48° from b, 1.1 at 45° from c and 1.0 at 42° from b). The plasmon is given for light polarised in the direction in which the crystal conducts best. That polarisation's ε₁ first rises through zero at 0.51 eV, but with an ε₂ of 13 that is too damped to count as a plasmon. The lowest zero that is sharp, or has little loss, is the plasmon at 16.48 eV.", "Up to 8 eV, the mean ε₂ of the transitions between bands has a local peak of 11 at 5.2 eV. For light polarised in the direction in which the crystal conducts best, the ε₂ of the transitions between bands is already over 1 at 0.3 eV, the lowest energy that is looked at, so no onset is given. A clear window, in which it stays under 1 just above the plasmon, is looked for only where the plasmon lies under 5 eV.", "Between 0.5 and 5 eV, a small sphere of it in water absorbs with its most prominent peak at 2.30 eV, where its cross-section for each volume is 9.8 μm² per μm³ and ε is 6.3 + 5.2i for the polarisation that absorbs most. By 5 eV that cross-section has risen further, to 29. The sphere's plasmon needs ε₁ near −3.5 and a small ε₂.", "From 0.3 eV, the lowest energy that is looked at, to 0.50 eV, ε₁ is negative for one polarisation and positive for another, and that is the widest of several such stretches. But to count as hyperbolic it has to be larger in size than ε₂ in both, and no such range is 0.05 eV wide. Within that stretch it comes nearest at 0.30 eV, where ε is −8.2 + 33i at 45° from a and 12 + 36i at 44° from b.", "These are the figures of the magnetic order that is given, and can change much with that order. The plasma energy and colour can be far off if the moments are false. Correlation, which makes the electrons of a narrow f band heavier, is left out, so the real plasma energies are probably lower. Its magnetic order, with its orbitals, has less symmetry than the structure, and so adds to any difference between polarisations. Domains, or warmth, would average that part out. r²SCAN misplaces the f levels of Np, so the transitions from or to them are unreliable.", "The order of its spins splits polarisations that the structure makes alike, so its contrast between polarisations and any hyperbolic range may owe something to that order, and aren't given as values.", "The remaining notes are on the crystal's structure and ground state.", "The magnetic order is undecided, since an order that lay near or below parallel spins in rougher runs has no final run on this structure.", "Relaxing the crystal in its magnetic order failed or led to another order, so its structure is not its own minimum.", "A distortion to a lower symmetry shifts atoms by up to 0.06 Å, which is averaged out in the structure that is given."]}, "run_times": {"this_property": ["r²SCAN single point with independent-particle optics, with its SCF unconverged, 2 runs (14 atoms, 256 k-points, 169 empty bands, spin-polarised): 14 to 29 min each on 16 vCPUs (AMD EPYC).", "r²SCAN single point with independent-particle optics (14 atoms, 256 k-points, 169 empty bands, k·p interpolation between the k-points, spin-polarised): 3.7 h on 32 vCPUs (Intel Xeon).", "Together these used 129 vCPU-hours."]}}